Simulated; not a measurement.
{"formula": "Ra(IO3)2", "space_group": "C2/c", "property": "relaxed structure and formation energy", "method": {"name": "r²SCAN", "program": "our DFT code", "known_error": "On oxides and halides in our tests, it missed measured formation enthalpies by 0.07 eV per atom and volumes by 1% on average."}, "notes": ["The values with spin–orbit coupling rest on a further run, with no atom moved. All the others leave it out. In our tests on six compounds, our DFT code and VASP differed by 0.01 eV per atom on average in the coupling's effect on the formation energy.", "The hull is built from a list of measured and predicted phases of these elements, in the same method. Most of those were relaxed by a learned potential and then loosely by DFT, which in a few left the potential's cell as it was.", "A label such as O1 counts that element's sites, in the structure's order.", "The formation energy is relative to bcc Ra, solid I₂ and O₂ molecules.", "Rough estimates, from structures that learned potentials relaxed, put some other structures of this formula higher, and DFT didn't calculate them.", "Nearly all the compounds of Ra from which the hull is built are copies of like elements' compounds, so a missing competing phase is likelier than usual.", "Radium has no stable isotope, so this crystal is radioactive.", "The gap in r²SCAN is typically 20 to 30% too narrow, by our tests."], "structure": {"cell": {"a": 12.823, "b": 8.033, "c": 8.751, "beta": 128.96}, "sites": [["Ra", "4e", 0, 0.1299, 0.25], ["I", "8f", 0.18, 0.4717, 0.686], ["O", "8f", 0.0809, 0.3401, 0.0763], ["O", "8f", 0.1527, 0.0603, 0.6578], ["O", "8f", 0.1823, 0.4041, 0.4904]], "relaxed_in": "r²SCAN", "before_relaxation": {"source": "a guess, made by putting other elements into another crystal's structure, with its cell estimated from like compounds, by learned potentials and a fit to DFT's volumes", "space_group": "C2/c", "cell": {"a": 12.732, "b": 8.032, "c": 8.565, "beta": 128}, "sites": [["Ra", "4e", 0, 0.1159, 0.25], ["I", "8f", 0.1755, 0.469, 0.6831], ["O", "8f", 0.0773, 0.3399, 0.0676], ["O", "8f", 0.1557, 0.0581, 0.662], ["O", "8f", 0.1796, 0.396, 0.4841]]}}, "values": {"formation_energy_eV_per_atom": -1.111, "energy_above_hull_meV_per_atom": 0, "cohesive_energy_eV_per_atom": 3.45, "band_gap_eV": 4.19, "gap_is_direct": false, "least_direct_gap_eV": 4.26, "density_g_per_cm3": 5.46, "volume_Å3_per_atom": 19.47, "magnetic_order": "none", "formation_energy_with_spin_orbit_eV_per_atom": -1.096, "band_gap_with_spin_orbit_eV": 4.14, "least_direct_gap_with_spin_orbit_eV": 4.21, "dimensions_of_bonding": 3, "is_polar": false, "nearest_neighbours_Å": {"I–O": 1.81, "Ra–O": 2.84}, "neighbours": {"Ra": "10 O at 2.84 to 3.19 Å", "I": "3 O at 1.81 Å [IO₃ trigonal pyramid]", "O1": "1 I at 1.81 Å and 1 Ra at 2.87 Å", "O2": "1 I at 1.81 Å and 2 Ra at 2.84 and 2.97 Å", "O3": "1 I at 1.81 Å and 2 Ra at 2.93 and 3.19 Å"}, "lowest_mixture_of_other_formulas": [{"formula": "I2O5", "space_group": "P2_1/c", "share_of_atoms": 0.56, "formation_energy_eV_per_atom": -0.221, "structure_is_from": "the Materials Project"}, {"formula": "Ra5I2O12", "space_group": "Pnma", "share_of_atoms": 0.422, "formation_energy_eV_per_atom": -1.982, "structure_is_by_analogy": true}, {"formula": "I2", "share_of_atoms": 0.018}], "energy_above_that_mixture_meV_per_atom": -150}, "measured": ["Measured on Ra(IO3)2 (phase not stated): formation enthalpy -245.4 kcal/mol (single crystal, 298 K)."], "notes_on_the_results": {"notes": ["DFT reaches this structure both by itself and after a learned potential has taken the relaxation's first steps. No distortion of lower symmetry was looked for, except any that an order of spins or orbitals brings, so the crystal may be unstable against one.", "Through its 10 O, Ra shares edges with 4 Ra and 2 I, and corners with 6 I. Through its 3 O, I shares an edge with 1 Ra, and corners with 3 Ra.", "The relaxed crystal is itself among the listed phases, one built by analogy with a form of BaI₂O₆.", "No moments survive from a start with parallel spins.", "The band gap is indirect, from a point near k = (0.34, 0.02, −0.01) to the zone-boundary point k = (0.5, 0.5, 0). The least direct gap lies at a point near k = (0.52, 0.28, −0.02). Here k is in the reciprocal axes of the conventional cell."]}, "run_times": {"relaxation_and_ground_state": ["The learned potential PET-MAD, first guess at the structure, which DFT may not use (18 atoms): 14 s on 4 vCPUs (Intel Xeon).", "Our DFT code, r²SCAN single point, 3 runs (18 atoms): from 27 s (24 k-points) to 74 s (3×3×3 k-mesh, spin-polarised) on 4 vCPUs (Intel Xeon), summing to 2.8 min.", "Our DFT code, r²SCAN single point (18 atoms, 5×5×5 k-mesh): 17 s on 16 vCPUs (Intel Xeon).", "Our DFT code, r²SCAN relaxation, 2 runs (18 atoms): 18 s (24 k-points, 7 steps) and 83 s (3×3×3 k-mesh, 11 steps) on 16 vCPUs.", "Our DFT code, r²SCAN single point with band energies, 2 runs (18 atoms, 3×3×3 k-mesh): 11 s (bands at 37 k-points) and 17 s (bands at 70 k-points) on 16 vCPUs (Intel Xeon).", "Our DFT code, r²SCAN single point with band energies (18 atoms, 3×3×3 k-mesh, bands at 15 k-points): 48 s on 4 vCPUs (Intel Xeon).", "Our DFT code, r²SCAN+SOC single point with band energies (18 atoms, 24 k-points, bands at 12 k-points): 35 s on 16 vCPUs (AMD EPYC).", "Together these used 64 vCPU-minutes."]}}